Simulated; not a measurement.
{"formula": "BiNbSe2", "space_group": "R-3m", "property": "band gap", "method": {"name": "HSE06, without phonons or spin–orbit coupling", "program": "dft", "known_error": "In our tests HSE06 closed several narrow gaps, of up to 0.3 eV, and an optical one of 0.75 eV. A zero can also be false where the real crystal has a lower symmetry."}, "notes": ["The calculation keeps the crystal's symmetry, so it could miss a gap that needs orbitals or charges to order, or atoms to pair."], "values": {"band_gap_eV": 0.0, "band_gap_with_spin_orbit_eV": null}, "structure": {"cell": {"a": 3.496, "c": 27.941}, "sites": [["Bi", "3a", 0, 0, 0], ["Nb", "3b", 0, 0, 0.5], ["Se", "6c", 0, 0, 0.1073]], "relaxed_in": "r²SCAN", "starting_structure": "a calculated one from the Alexandria database"}, "ground_state": {"method": "r²SCAN", "program": "dft", "energy_above_hull_meV_per_atom": 123, "band_gap_eV": 0.0, "band_gap_with_spin_orbit_eV": 0.0, "magnetic_order": "none"}, "notes_on_the_results": {"notes": ["HSE06 with spin–orbit coupling wasn't run, since so plain a metal would have no gap with it either."]}, "run_times": {"this_property": ["HSE06 single point with band energies (4 atoms, 169 k-points, bands at 6 k-points): 17 s on 16 vCPUs (AMD EPYC).", "HSE06 single point (4 atoms, 169 k-points): 9 s on 16 vCPUs (AMD EPYC).", "Together these used 6.9 vCPU-minutes."]}}